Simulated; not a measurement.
{"formula": "FeVSbO6", "space_group": "P4_2nm", "property": "relaxed structure and formation energy", "method": {"name": "r²SCAN+U (U = 2.5 eV on Fe and 1 eV on V)", "program": "dft", "known_error": "On oxides and halides with a U in our tests, it missed measured formation enthalpies by 0.03 eV per atom and volumes by 1% on average. Its competing phases and elements may have used any of our builds. Put on one zero, their energies agreed within 0.13 meV per atom in nine of ten, but about one magnetic run in fifty ended in another state."}, "notes": ["A learned potential took the relaxation's first steps, and DFT finished it. No distortion of lower symmetry was looked for, except any that an order of spins or orbitals brings, so the crystal may be unstable against one.", "The values with spin–orbit coupling rest on a further run, with no atom moved and the spins started along c. All the others leave it out.", "The hull is built from a list of measured and predicted phases of these elements, in the same method. Most of those were relaxed by a learned potential and then loosely by DFT, which in a few left the potential's cell as it was.", "The energies of the metals with a U, and of O₂, F₂ and Cl₂, each have a shift that is fitted to measured formation enthalpies.", "A label such as O1 counts that element's sites, in the structure's order.", "The formation energy is relative to Fe's fitted energy, V's fitted energy, rhombohedral Sb and O₂'s fitted energy.", "The relaxed crystal is itself among the listed phases, one from the Materials Project.", "Its gap is called direct or indirect in the zone of the magnetic cell, which is twice as large as the crystal's primitive cell and folds its bands.", "In our tests on oxides, the gap in r²SCAN with a U missed measured ones by 0.5 eV on average, and was about as often too wide as too narrow.", "r²SCAN+U can choose the wrong magnetic order, or give one to a crystal that really has none."], "caution": "Some of these results are doubtful; see the notes after them.", "structure": {"cell": {"a": 4.574, "c": 9.153}, "sites": [["Fe", "2a", 0, 0, 0], ["V", "2a", 0, 0, 0.3317], ["Sb", "2a", 0, 0, 0.6643], ["O", "4c", 0.1916, 0.1916, 0.4941], ["O", "4c", 0.1951, 0.1951, 0.1679], ["O", "4c", 0.2044, 0.2044, 0.8276]], "relaxed_in": "r²SCAN+U (U = 2.5 eV on Fe and 1 eV on V)", "before_relaxation": {"source": "a calculated one from the Materials Project", "space_group": "P4_2nm", "cell": {"a": 4.638, "c": 9.264}, "sites": [["Fe", "2a", 0, 0, 0], ["V", "2a", 0, 0, 0.3321], ["Sb", "2a", 0, 0, 0.665], ["O", "4c", 0.1915, 0.1915, 0.4947], ["O", "4c", 0.1941, 0.1941, 0.1681], ["O", "4c", 0.2022, 0.2022, 0.8293]]}}, "values": {"formation_energy_eV_per_atom": -1.956, "energy_above_hull_meV_per_atom": 0, "band_gap_eV": 1.66, "gap_is_direct": true, "least_direct_gap_eV": 1.66, "density_g_per_cm3": 5.63, "volume_Å3_per_atom": 10.64, "magnetic_order": "antiferromagnetic", "kind_of_order_is_decided_in_this_method": true, "net_moment_μB_per_formula_unit": 0.0, "formation_energy_with_spin_orbit_eV_per_atom": -1.952, "band_gap_with_spin_orbit_eV": 1.66, "dimensions_of_bonding": 3, "is_polar": true, "nearest_neighbours_Å": {"V–O": 1.91, "Sb–O": 1.97, "Fe–O": 1.99}, "neighbours": {"Fe": "6 O (2 at 1.99, 2 at 2.00 and 2 at 2.06 Å) [FeO₆ octahedron, angles 79 to 101°]", "V": "6 O (2 at 1.91, 2 at 1.94 and 2 at 1.96 Å) [VO₆ octahedron, angles 80 to 100°]", "Sb": "6 O (2 at 1.97, 2 at 1.99 and 2 at 2.00 Å) [SbO₆ octahedron, angles 77 to 100°]", "O1": "1 V at 1.94 Å, 1 Sb at 1.99 Å and 1 Fe at 2.00 Å", "O2": "1 V at 1.96 Å, 1 Sb at 1.97 Å and 1 Fe at 1.99 Å", "O3": "1 V at 1.91 Å, 1 Sb at 2.00 Å and 1 Fe at 2.06 Å"}, "shortest_distances_of_other_pairs_Å": {"Fe–V": 3.04, "V–Sb": 3.04, "Fe–Sb": 3.07}, "lowest_mixture_of_other_formulas": [{"formula": "FeSbO4", "space_group": "I4_1md", "share_of_atoms": 0.333, "formation_energy_eV_per_atom": -1.694, "structure_is_from": "the Materials Project"}, {"formula": "VSbO4", "space_group": "I4_1md", "share_of_atoms": 0.333, "formation_energy_eV_per_atom": -2.094, "structure_is_from": "the Materials Project"}, {"formula": "Fe2V4O13", "space_group": "P2_1/c", "share_of_atoms": 0.264, "formation_energy_eV_per_atom": -2.169, "structure_is_from": "the Materials Project"}, {"formula": "Fe2O3", "space_group": "R-3c", "share_of_atoms": 0.069, "formation_energy_eV_per_atom": -1.703, "structure_is_from": "the Materials Project"}], "energy_above_that_mixture_meV_per_atom": -3}, "notes_on_the_results": {"notes": ["Through its 6 O, Fe shares edges with 1 V and 1 Sb, and corners with 4 V and 4 Sb. Through its 6 O, V shares edges with 1 Fe and 1 Sb, and corners with 4 Fe and 4 Sb. Through its 6 O, Sb shares edges with 1 Fe and 1 V, and corners with 4 Fe and 4 V.", "Another structure of this formula, one from our own calculations in space group P-42_1m, lies 13 meV per atom above the crystal.", "Occupations of the d shells' natural orbitals, out of 1 for each spin, with U = 2.5 eV on Fe and 1 eV on V: Fe, majority 1.00 × 2, 0.99 × 3 and minority 0.26, 0.25, 0.10, 0.09, 0.05; V, majority 0.97, 0.35, 0.30, 0.23 × 2 and minority 0.30, 0.29, 0.18, 0.17, 0.08.", "The electrons with a U may settle in several states, and this is the lowest that a search found in this cell."]}, "run_times": {"relaxation_and_ground_state": ["The learned potential PET-OMat, first guess at the structure, which DFT may not use (18 atoms): 9 s on 4 vCPUs (Intel Xeon).", "r²SCAN+U single point, 29 runs: from 9 s (18 atoms, 36 k-points, light settings) to 54 s (18 atoms, 75 k-points, spin-polarised) on 4 vCPUs (AMD EPYC), summing to 14 min.", "r²SCAN+U single point, 4 runs (36 atoms, spin-polarised): from 15 s (32 k-points, light settings) to 39 s (100 k-points) on 16 vCPUs (AMD EPYC), summing to 98 s.", "r²SCAN+U search for the lowest filling of the orbitals, 4 runs (spin-polarised, light settings): from 31 s (36 atoms, 9 k-points) to 54 s (18 atoms, 18 k-points) on 4 vCPUs (AMD EPYC), summing to 2.7 min.", "r²SCAN+U relaxation, 7 runs (spin-polarised): from 13 s (18 atoms, 75 k-points, 6 steps) to 95 s (18 atoms, 192 k-points, 10 steps) on 16 vCPUs (AMD EPYC), summing to 4.0 min.", "r²SCAN+U single point with band energies, 4 runs (36 atoms, spin-polarised): from 18 s (3×3×3 k-mesh, bands at 9 k-points) to 52 s (100 k-points, bands at 39 k-points) on 16 vCPUs (AMD EPYC), summing to 2.2 min.", "r²SCAN+U+SOC single point with band energies (36 atoms, 3×3×3 k-mesh, bands at 9 k-points): 3.4 min on 16 vCPUs (AMD EPYC).", "Together these used 4.1 vCPU-hours."]}}